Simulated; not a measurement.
{"material": "K2Mg5Sn3", "space_group": "I4/mmm (139)", "method": "Plane-wave PAW DFT in our DFT code, on a perfect, fully ordered crystal, which may really be disordered, or stable only at another pressure or temperature. The main method, r²SCAN, relaxed it at 0 K within its space group, and searched its primitive cell for a lower electronic or magnetic state. Its Fermi surface is in r²SCAN, PBEsol, LAK (the meta-GGA of Lebeda, Aschebrock and Kümmel), HSE06 and r²SCAN with spin–orbit coupling, all from that structure and any moments, with no further search. Spin–orbit coupling is left out unless it's named. The interpolated bands were cut into sheets at a row of energies, for a thermal mean at 295 K, and Chambers's formula was summed over the electrons' semiclassical orbits on them, without magnetic breakdown. Except in any section on phonons, the scattering isn't calculated. Every state is assumed to have either the same mean free path λ or the same relaxation time, whose size then cancels from the weak-field Hall coefficient. In r²SCAN, PBEsol, LAK and HSE06 the sheets are the program's coarser ones, since the run with the usual ones failed. The Hall tensors for assumed scattering in r²SCAN, PBEsol, LAK, HSE06 and r²SCAN with spin–orbit coupling, at 295 and 0 K, and any bands' parts of them, come instead from further runs, in which our own code summed the weak-field limit of Chambers's formula over the sheets' triangles, with no orbits. Those sheets were cut at the usual accuracy. In PBEsol that sum took a denser row of energies, since its terms change sharply with energy.", "definitions": "The Hall tensor R is that of E = (R B) × J, and is negative for electrons. Its mean is a third of its trace. The Hall density is 1/|eR|, from that mean, and counts the carriers only for a single round pocket. ρλ is the resistivity times an equal path, and its mean is that of the mean conductivity. The Hall mobility is the size of the mean R over the mean resistivity, so in an anisotropic metal it mixes directions. It's left out where the anisotropy is extreme, or puts it above the mobility for every choice of axes. The ballistic conductance is per area of the named plane. x lies along a, y in the plane of a and b, and z at right angles to both.", "tests": "Our tests, as shares of a Hall tensor's largest component (or of 0.5e-10 m³/C, if that is more), for assumed scattering: in the main method, finer meshes and sheets moved about 4,000 metals' tensors at 0 K by a median 0.3%, about one in 100 by over 10%, and the worst by 56%. Our own sum over the triangles stands in for the orbits where the usual sheets failed, where ρλ differs over tenfold between directions, or where the tensors at 0 and 295 K lie very far apart. In PBEsol, VASP with BoltzTraP2 repeated 131 cells of up to 8 atoms within a median 2.5% for equal paths and 5% for equal times, though a tenth were over about 20% off, and the worst 73%. The finer settings moved the mean transverse magnetoresistance at 100 T nm by a median 0.3% of itself and up to 20%, where it's over 0.001%. HSE06's k-mesh is twice as coarse as the others', and neither it nor the phonons' meshes were tested.", "lab_check": "Our Hall coefficients missed their lab check, which was fixed beforehand for equal paths. In 15 nonmagnetic compounds at room temperature, two of them silicides and none an aluminide, the main method's differed from the measured ones by a median 59%, with one sign wrong, and 5 of 14 elements' signs were wrong too. For equal times the compounds' differed by 57%, with no sign wrong. With the phonons' own scattering they differed by 39%, with no sign wrong, in the 14 that gave a value. Most of the measurements are of films or were read off figures, and three doubtful ones were left out. Other studies of three of our worst misses, which we looked for only afterwards, differ from those used by up to tenfold and lie nearer to ours, so these figures may overstate our errors up to twofold.", "doubts": ["Some of these results are doubtful; see the notes after them."], "with_the_phonons'_scattering": "Its phonons weren't calculated, so its stability is unchecked too.", "Hall_coefficient_at_295_K_for_assumed_scattering_1e-10_m3_C": {"r²SCAN": {"equal_mean_free_paths": {"field along a": 16.6, "field along c": 38.7, "mean": 23.9}, "equal_relaxation_times": {"field along a": -4.11, "field along c": 44.7, "mean": 12.2}}, "PBEsol": {"equal_mean_free_paths": {"field along a": -28.1, "field along c": 22.9, "mean": -11.1}, "equal_relaxation_times": {"field along a": -11.0, "field along c": 24.1, "mean": 0.708}}, "LAK": {"equal_mean_free_paths": {"field along a": -9.75, "field along c": 23.5, "mean": 1.35}, "equal_relaxation_times": {"field along a": -7.65, "field along c": 30.8, "mean": 5.18}}, "HSE06": {"equal_mean_free_paths": {"field along a": -2.88, "field along c": 63.1, "mean": 19.1}, "equal_relaxation_times": {"field along a": -13.1, "field along c": 54.3, "mean": 9.37}}, "r²SCAN with spin–orbit coupling": {"equal_mean_free_paths": {"field along a": 40.0, "field along c": 44.3, "mean": 41.4}, "equal_relaxation_times": {"field along a": -4.75, "field along c": 37.4, "mean": 9.29}}}, "its_mean_for_equal_paths": {"sign": "The methods disagree on its sign.", "range_across_methods_1e-10_m3_C": 52.5, "as_percent_of_their_mean_size": 270.0, "equal_times_give_the_opposite_sign_in": ["PBEsol"]}, "from_that_mean": {"r²SCAN": {"sign": "as of holes", "Hall_density_1e22_per_cm3": 0.261, "Hall_density_per_atom": 0.0752, "Hall_mobility_for_each_nm_of_path_cm2_V_s": 3.45}, "HSE06": {"sign": "as of holes", "Hall_density_1e22_per_cm3": 0.327, "Hall_density_per_atom": 0.0943, "Hall_mobility_for_each_nm_of_path_cm2_V_s": 2.21}, "r²SCAN with spin–orbit coupling": {"sign": "as of holes", "Hall_density_1e22_per_cm3": 0.151, "Hall_density_per_atom": 0.0435, "Hall_mobility_for_each_nm_of_path_cm2_V_s": 3.75}}, "by_band_in_r²SCAN_for_equal_paths": {"about": "The bands near the Fermi level, upwards in energy, but for those with next to no part. Two that a screw axis sticks together on a face of the zone count as one.", "bands": [{"percent_of_the_conductivity": 0.2, "part_of_the_mean_Hall_coefficient_1e-10_m3_C": 0.751}, {"percent_of_the_conductivity": 48.6, "part_of_the_mean_Hall_coefficient_1e-10_m3_C": 64.2}, {"percent_of_the_conductivity": 46.6, "part_of_the_mean_Hall_coefficient_1e-10_m3_C": -36.9}, {"percent_of_the_conductivity": 4.6, "part_of_the_mean_Hall_coefficient_1e-10_m3_C": -4.1}]}, "magnetoresistance": {"about": "The rise of the resistivity in a field, in % and to no finer than 0.001, for equal paths. It depends only on the field times the path. A mean is over fields and currents along x, y and z. These values have no lab check.", "transverse_mean": {"r²SCAN": {"100 T nm": 6.3, "1000 T nm": 140.0}, "PBEsol": {"100 T nm": 5.6, "1000 T nm": 120.0}, "LAK": {"100 T nm": 5.4, "1000 T nm": 120.0}, "HSE06": {"100 T nm": 7.3, "1000 T nm": 160.0}, "r²SCAN with spin–orbit coupling": {"100 T nm": 5.7, "1000 T nm": 170.0}}, "longitudinal_mean": {"r²SCAN": {"100 T nm": 2.4, "1000 T nm": 23.0}, "PBEsol": {"100 T nm": 2.8, "1000 T nm": 36.0}, "LAK": {"100 T nm": 2.8, "1000 T nm": 35.0}, "HSE06": {"100 T nm": 2.5, "1000 T nm": 20.0}, "r²SCAN with spin–orbit coupling": {"100 T nm": 1.5, "1000 T nm": 17.0}}, "in_r²SCAN_at_100_T_nm": {"field along x": {"current along x": 1.0, "current along y": 2.7, "current along z": 5.4}, "field along y": {"current along x": 2.7, "current along y": 1.0, "current along z": 5.4}, "field along z": {"current along x": 11.0, "current along y": 11.0, "current along z": 5.3}}}, "Fermi_surface": {"r²SCAN": {"rho_lambda_1e-16_ohm_m2": {"along a": 48.3, "along c": 555.0, "mean": 69.4}, "mean_speed_1e5_m_s": 2.86, "ballistic_conductance_1e15_S_m2": {"(001)": 0.0283, "(100)": 0.133, "(110)": 0.137, "(101)": 0.13, "(111)": 0.135}}, "PBEsol": {"rho_lambda_1e-16_ohm_m2": {"along a": 31.9, "along c": 730.0, "mean": 46.9}, "mean_speed_1e5_m_s": 3.56, "ballistic_conductance_1e15_S_m2": {"(001)": 0.0291, "(100)": 0.196, "(110)": 0.206, "(101)": 0.192, "(111)": 0.204}}, "LAK": {"rho_lambda_1e-16_ohm_m2": {"along a": 35.9, "along c": 701.0, "mean": 52.5}, "mean_speed_1e5_m_s": 3.37, "ballistic_conductance_1e15_S_m2": {"(001)": 0.0277, "(100)": 0.176, "(110)": 0.183, "(101)": 0.172, "(111)": 0.181}}, "HSE06": {"rho_lambda_1e-16_ohm_m2": {"along a": 61.2, "along c": 484.0, "mean": 86.4}, "mean_speed_1e5_m_s": 2.85, "ballistic_conductance_1e15_S_m2": {"(001)": 0.0271, "(100)": 0.105, "(110)": 0.109, "(101)": 0.103, "(111)": 0.108}}, "r²SCAN with spin–orbit coupling": {"rho_lambda_1e-16_ohm_m2": {"along a": 77.0, "along c": 871.0, "mean": 111.0}, "mean_speed_1e5_m_s": 2.61, "ballistic_conductance_1e15_S_m2": {"(001)": 0.0167, "(100)": 0.0825, "(110)": 0.0855, "(101)": 0.0809, "(111)": 0.0846}}}, "at_0_K": {"Hall_coefficient_1e-10_m3_C": {"r²SCAN": {"equal_mean_free_paths": {"field along a": -32.6, "field along c": 53.1, "mean": -4.05}, "equal_relaxation_times": {"field along a": -11.4, "field along c": 73.4, "mean": 16.9}}, "PBEsol": {"equal_mean_free_paths": {"field along a": -22.0, "field along c": 24.4, "mean": -6.53}, "equal_relaxation_times": {"field along a": -5.56, "field along c": 31.3, "mean": 6.72}}, "LAK": {"equal_mean_free_paths": {"field along a": -23.8, "field along c": 31.8, "mean": -5.28}, "equal_relaxation_times": {"field along a": 1.15, "field along c": 42.7, "mean": 15.0}}, "HSE06": {"equal_mean_free_paths": {"field along a": -10.5, "field along c": 59.9, "mean": 13.0}, "equal_relaxation_times": {"field along a": -22.9, "field along c": 91.2, "mean": 15.1}}, "r²SCAN with spin–orbit coupling": {"equal_mean_free_paths": {"field along a": 135.0, "field along c": 33.0, "mean": 101.0}, "equal_relaxation_times": {"field along a": 65.6, "field along c": 2.09, "mean": 44.4}}}, "largest_change_of_a_component_with_finer_meshes_and_sheets_in_r²SCAN": {"equal_mean_free_paths": {"1e-10_m3_C": 0.24, "percent_of_the_largest_component": 0.4}, "equal_relaxation_times": {"1e-10_m3_C": 0.21, "percent_of_the_largest_component": 0.3}}}, "copper_calculated_likewise": {"Hall_coefficient_at_295_K_1e-10_m3_C": {"with_the_phonons'_scattering": {"r²SCAN": -0.399, "PBEsol": -0.389, "RPBE": -0.477}, "equal_mean_free_paths": {"r²SCAN": -0.357, "PBEsol": -0.358, "LAK": -0.35, "HSE06": -0.375}, "equal_relaxation_times": {"r²SCAN": -0.452, "PBEsol": -0.453, "LAK": -0.444, "HSE06": -0.472}}, "transverse_magnetoresistance_at_100_T_nm_percent": {"r²SCAN": 0.027, "PBEsol": 0.027, "LAK": 0.027, "HSE06": 0.028}}, "structure_in_r²SCAN": {"conventional_cell": {"lengths_A": [4.9748, 4.9748, 23.3245], "angles_deg": [90.0, 90.0, 90.0]}, "primitive_vectors_A": [[-2.4874, 2.4874, 11.6622], [2.4874, -2.4874, 11.6622], [2.4874, 2.4874, -11.6622]], "fractional_sites": [["K", 0.3012, 0.3012, 0.0], ["K", 0.6988, 0.6988, 0.0], ["Mg", 0.0, 0.0, 0.0], ["Mg", 0.5797, 0.0797, 0.5], ["Mg", 0.0797, 0.5797, 0.5], ["Mg", 0.4203, 0.9203, 0.5], ["Mg", 0.9203, 0.4203, 0.5], ["Sn", 0.5, 0.5, 0.0], ["Sn", 0.1408, 0.1408, 0.0], ["Sn", 0.8592, 0.8592, 0.0]]}, "notes_on_the_results": {"doubts": ["For a field along at least one axis, the Hall coefficient's sign depends on the scattering.", "In r²SCAN its bands' parts of the mean Hall coefficient for equal paths nearly cancel, so unequal scattering could change even its sign.", "In r²SCAN its ρλ differs 12-fold between directions, so a polycrystal's Hall coefficient can lie far from this mean.", "In PBEsol it conducts so poorly in some direction that the Hall components with the current or the Hall voltage along it, and so their mean, may be numerically unsure.", "In LAK and r²SCAN with spin–orbit coupling the Hall tensor's terms change sharply with energy, which our row of energies may not resolve, so at 295 K it may be 10% off or more."]}, "run_times": ["relaxation of the crystal in our DFT code, with no result as it ran out of memory: 455 s on 32 vCPUs (AMD EPYC).", "r²SCAN relaxation of the crystal, with a search for lower electronic states, in our DFT code (10 atoms): 89 s on one H100.", "r²SCAN Fermi sheets at 295 K, with their orbits in a magnetic field, in our DFT code, in which at least one calculation stopped for want of memory: 112 s on 16 vCPUs (AMD EPYC 9755).", "r²SCAN Fermi sheets at 295 K, with their orbits in a magnetic field, in our DFT code (10 atoms): 62 s on 16 vCPUs (AMD EPYC).", "r²SCAN Fermi sheets at 0 K, with their orbits in a magnetic field, in our DFT code, 2 runs (10 atoms): 45 to 160 s each on 16 vCPUs (AMD EPYC, Intel Xeon).", "PBEsol Fermi sheets at 295 K, with their orbits in a magnetic field, in our DFT code, in which at least one calculation stopped for want of memory: 111 s on 16 vCPUs (Intel Xeon).", "PBEsol Fermi sheets at 295 K, with their orbits in a magnetic field, in our DFT code (10 atoms): 59 s on 16 vCPUs (Intel Xeon).", "PBEsol Fermi sheets at 0 K, with their orbits in a magnetic field, in our DFT code (10 atoms): 69 s on 16 vCPUs (AMD EPYC).", "LAK Fermi sheets at 295 K, with their orbits in a magnetic field, in our DFT code, in which at least one calculation stopped for want of memory: 134 s on 16 vCPUs (AMD EPYC).", "LAK Fermi sheets at 295 K, with their orbits in a magnetic field, in our DFT code (10 atoms): 165 s on 16 vCPUs (Intel Xeon).", "LAK Fermi sheets at 0 K, with their orbits in a magnetic field, in our DFT code (10 atoms): 44 s on 16 vCPUs (AMD EPYC).", "HSE06 Fermi sheets at 295 K, with their orbits in a magnetic field, in our DFT code, in which at least one calculation stopped for want of memory: 285 s on 16 vCPUs (Intel Xeon).", "HSE06 Fermi sheets at 295 K, with their orbits in a magnetic field, in our DFT code (10 atoms): 66 s on 16 vCPUs (AMD EPYC).", "HSE06 Fermi sheets at 0 K, with their orbits in a magnetic field, in our DFT code (10 atoms): 236 s on 16 vCPUs (AMD EPYC 9755).", "r²SCAN with spin–orbit coupling Fermi sheets at 295 K, with their orbits in a magnetic field, in our DFT code (10 atoms): 244 s on 16 vCPUs (Intel Xeon).", "r²SCAN with spin–orbit coupling Fermi sheets at 0 K, with their orbits in a magnetic field, in our DFT code (10 atoms): 202 s on 16 vCPUs (Intel Xeon).", "r²SCAN Fermi sheets at 295 K, for the sum over their triangles, in our DFT code (10 atoms): 308 s on 16 vCPUs (AMD EPYC).", "PBEsol Fermi sheets at 295 K, for the sum over their triangles, in our DFT code, 2 runs (10 atoms): 537 to 653 s each on 16 vCPUs (Intel Xeon).", "LAK Fermi sheets at 295 K, for the sum over their triangles, in our DFT code (10 atoms): 525 s on 16 vCPUs (Intel Xeon).", "HSE06 Fermi sheets at 295 K, for the sum over their triangles, in our DFT code (10 atoms): 640 s on 16 vCPUs (AMD EPYC).", "r²SCAN with spin–orbit coupling Fermi sheets at 295 K, for the sum over their triangles, in our DFT code, in which at least one calculation stopped for want of memory (10 atoms): 305 s on 16 vCPUs (AMD EPYC).", "r²SCAN with spin–orbit coupling Fermi sheets at 295 K, for the sum over their triangles, in our DFT code (10 atoms): 263 s on 32 vCPUs (AMD EPYC).", "r²SCAN Fermi sheets at 0 K, for the sum over their triangles, in our DFT code (10 atoms): 104 s on 16 vCPUs (AMD EPYC)."]}